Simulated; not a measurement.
{"formula": "LaWN3", "space_group": "R3c", "property": "Pockels effect", "method": {"name": "r²SCAN perturbation theory for χ⁽²⁾, the Raman tensors, the Born charges and the vibrations at Γ, in a clamped cell at 0 K and at low optical frequency", "program": "The DFT code, with our own scripts for combining those by Veithen, Gonze and Ghosez's formula", "known_error": "In our tests on three crystals whose gaps in r²SCAN are under 1.5 eV, CdSe's r was 0.9 times the measured one, GaAs's 1.4 times, and CuCl's had the wrong sign."}, "notes": ["r is in Voigt's notation, with x along a and z along c. Symmetry gives the entries that aren't listed, and all change sign in the inverted crystal.", "Each largest value is over all polarisations of the light and directions of the field. The field's sense, which isn't given, is the one that makes r positive, and its parts' signs follow that.", "A field E changes the refractive index n by −n³rE/2.", "The values leave out spin–orbit coupling.", "The remaining notes are on the crystal's structure and ground state.", "The gap in r²SCAN is typically 20 to 30% too narrow, by our tests."], "values": {"largest_r_pm_per_V": 23.4, "largest_n3r_pm_per_V": 874, "largest_n3r_over_the_permittivity_along_the_field_pm_per_V": 16.8, "of_the_largest_r": {"light_polarised": "at θ = 47° from z and φ = −30° from x", "field": "at θ = 60° from z and φ = −30° from x", "electrons_part_pm_per_V": 2.53, "ions_part_pm_per_V": 20.9, "clamped_permittivity_along_the_field": 78.9, "vibrations_that_give_most": [{"frequency_cm-1": 257, "part_pm_per_V": 10.2, "kinetic_energy": "81% on N and 17% on W"}, {"frequency_cm-1": 86, "part_pm_per_V": 4.61, "kinetic_energy": "86% on N"}, {"frequency_cm-1": 336, "part_pm_per_V": 4.3, "kinetic_energy": "83% on N and 17% on W"}]}, "of_the_largest_n3r": {"light_polarised": "at θ = 56° from z and φ = −30° from x", "field": "at θ = 63° from z and φ = −30° from x", "refractive_index": 3.373, "r_pm_per_V": 22.8, "electrons_part_pm_per_V": 2.34, "ions_part_pm_per_V": 20.4, "vibrations_that_give_most": [{"frequency_cm-1": 257, "part_pm_per_V": 10.4, "kinetic_energy": "81% on N and 17% on W"}, {"frequency_cm-1": 86, "part_pm_per_V": 4.96, "kinetic_energy": "86% on N"}]}, "of_the_largest_n3r_over_the_permittivity": {"light_polarised": "at θ = 45° from z and φ = −30° from x", "field": "at θ = 16° from z and φ = −30° from x", "refractive_index": 3.298, "r_pm_per_V": 17.1, "electrons_part_pm_per_V": 2.49, "ions_part_pm_per_V": 14.6, "clamped_permittivity_along_the_field": 36.5, "vibrations_that_give_most": [{"frequency_cm-1": 336, "part_pm_per_V": 8.47, "kinetic_energy": "83% on N and 17% on W"}, {"frequency_cm-1": 257, "part_pm_per_V": 3.29, "kinetic_energy": "81% on N and 17% on W"}]}, "r_pm_per_V": {"r51": -16.4, "r33": -16.2, "r13": -7.72, "r22": -7.3}, "electrons_parts_pm_per_V": {"r51": -1.5, "r33": -3.01, "r13": -1.17, "r22": -0.49}, "ions_parts_pm_per_V": {"r51": -14.9, "r33": -13.2, "r13": -6.55, "r22": -6.81}, "refractive_indices_for_light_polarised": {"across c": 3.521, "along c": 3.108}}, "structure": {"cell": {"a": 5.681, "c": 13.925}, "sites": [["La", "6a", 0, 0, 0], ["W", "6a", 0, 0, 0.2479], ["N", "18b", 0.0006, 0.4511, 0.0186]], "relaxed_in": "r²SCAN", "starting_structure": "a calculated one from the Materials Project"}, "ground_state": {"method": "r²SCAN", "program": "dft", "energy_above_hull_meV_per_atom": 0, "magnetic_order": "none"}, "notes_on_the_results": {"notes": ["The electrons' response keeps r²SCAN's own gap, which is about 1.6 eV on its k-mesh, though a mesh can miss the band edges. The cell is clamped, as above its acoustic resonances, so the part that a piezoelectric strain adds is left out."]}, "run_times": {"this_property": ["r²SCAN DFPT Raman tensors and χ⁽²⁾ with their ground state (10 atoms, 4×4×4 k-mesh, 8×8×8 k-mesh for the density and further k-points of its own for the field's response): 68 s on 16 vCPUs (AMD EPYC).", "r²SCAN DFPT Γ-point phonons, permittivity and Born charges with their ground state (10 atoms, 5×5×5 k-mesh, further k-points of its own for the field's response): 27 s on 16 vCPUs (AMD EPYC).", "Together these used 25 vCPU-minutes."]}}